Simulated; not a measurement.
{"formula": "CaHf4S8", "space_group": "R-3m", "property": "electric field gradients and quadrupole couplings", "method": {"name": "r²SCAN", "program": "dft", "known_error": "In our tests on 74 crystals, 83 quadrupole couplings of various elements lay typically 10% from the measured ones, and within 25% four times in five, though small ones can be far off."}, "notes": ["The gradients are for atoms at rest. Vzz is the tensor's principal value of largest size. A coupling is the size of eQVzz/h, for the isotope's tabulated quadrupole moment Q (Stone, IAEA, INDC(NDS)-0833, 2021). A site's number counts its element's sites in the structure's order.", "Spin–orbit coupling is left out, which can move the gradients at and beside Hf. In our tests it moved some heavy elements' by next to nothing, and Bi's in Bi₂Se₃ by over half."], "caution": "Some of these results are doubtful; see the notes after them.", "values": {"sites": {"Ca": {"Vzz_1e21_V_per_m2": -0.8, "asymmetry": 0.0, "isotope": "43Ca", "quadrupole_coupling_size_MHz": 0.793, "highest_NQR_line_MHz": 0.17}, "Hf1": {"Vzz_1e21_V_per_m2": -5.93, "asymmetry": 0.0, "isotope": "177Hf", "quadrupole_coupling_size_MHz": 483, "highest_NQR_line_MHz": 104}, "Hf2": {"Vzz_1e21_V_per_m2": -6.34, "asymmetry": 0.35, "isotope": "177Hf", "quadrupole_coupling_size_MHz": 517, "highest_NQR_line_MHz": 109}, "S1": {"Vzz_1e21_V_per_m2": -0.46, "asymmetry": 0.0, "Vzz_axis": "along c", "isotope": "33S", "quadrupole_coupling_size_MHz": 0.773, "highest_NQR_line_MHz": 0.387}, "S2": {"Vzz_1e21_V_per_m2": -0.65, "asymmetry": 0.91, "Vzz_axis": "at 77° to its shortest bond (to Hf)", "isotope": "33S", "quadrupole_coupling_size_MHz": 1.09, "highest_NQR_line_MHz": 0.616}}}, "structure": {"cell": {"a": 7.223, "c": 19.947}, "sites": [["Ca", "3a", 0, 0, 0], ["Hf", "3b", 0, 0, 0.5], ["Hf", "9d", 0.5, 0, 0.5], ["S", "6c", 0, 0, 0.2396], ["S", "18h", 0.1651, 0.8349, 0.5749]], "relaxed_in": "r²SCAN", "starting_structure": "a calculated one from the Alexandria database"}, "ground_state": {"method": "r²SCAN", "program": "dft", "energy_above_hull_meV_per_atom": 0, "magnetic_order": "none"}, "notes_on_the_results": {"notes": ["By Löwdin's projections, S1's p orbital along the axis of Vzz holds 1.57 electrons, and the two across it 1.53 each on average; S2's p orbital along the axis of Vzz holds 1.58 electrons, and the two across it 1.55 each on average. These counts move charge from anions to cations, so they compare only between sites with like neighbours, and to about 0.03 electron. In our tests an imbalance of under 0.2 electron followed the gradient poorly.", "At Ca, Hf1 and Hf2, a coarser mesh of k-points may change the gradient by up to a quarter, or by 0.04 × 10²¹ V/m² where it is small.", "Where the asymmetry is near 1, Vzz's sign and axis say little."]}, "run_times": {"this_property": ["r²SCAN single point with electric field gradients (13 atoms, 9×9×9 k-mesh): 17 s on 16 vCPUs (AMD EPYC).", "r²SCAN single point with electric field gradients (13 atoms, 7×7×7 k-mesh): 32 s on 4 vCPUs (AMD EPYC).", "r²SCAN single point (13 atoms, 7×7×7 k-mesh): 41 s on 4 vCPUs (AMD EPYC).", "Together these used 9.4 vCPU-minutes."]}}